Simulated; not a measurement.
{"formula": "Sr2GaSbP", "space_group": "P2_1/m", "property": "relaxed structure and formation energy", "method": {"name": "r²SCAN+rVV10", "program": "dft", "known_error": "On compounds with a large volume per atom in our tests, it missed measured formation enthalpies by 0.06 eV per atom and volumes by 1.7% on average. Its competing phases and elements may have used one too. Put on one zero, their energies agreed within 0.13 meV per atom in nine of ten, but about one magnetic run in fifty ended in another state."}, "notes": ["A learned potential took the relaxation's first steps, and DFT finished it. No distortion of lower symmetry was looked for, except any that an order of spins or orbitals brings, so the crystal may be unstable against one.", "The values with spin–orbit coupling rest on a further run, with no atom moved. All the others leave it out.", "The hull is built from a list of measured and predicted phases of these elements, in the same method. Most of those were relaxed by a learned potential and then loosely by DFT, which in a few left the potential's cell as it was.", "The states at the Fermi level are averaged over about 0.1 eV.", "A label such as Sr1 counts that element's sites, in the structure's order.", "Our list of phases has no other structure of this formula, so none was compared."], "values": {"formation_energy_eV_per_atom": -0.971, "energy_above_hull_meV_per_atom": 96, "cohesive_energy_eV_per_atom": 3.62, "band_gap_eV": 0.0, "states_at_fermi_level_per_eV_per_atom": 0.43, "unenhanced_sommerfeld_coefficient_mJ_per_K2_per_mol_of_atoms": 1.01, "density_g_per_cm3": 4.42, "volume_Å3_per_atom": 29.91, "magnetic_order": "none", "formation_energy_with_spin_orbit_eV_per_atom": -0.972, "band_gap_with_spin_orbit_eV": 0.0, "states_at_fermi_level_with_spin_orbit_per_eV_per_atom": 0.44, "dimensions_of_bonding": 3, "is_polar": false, "nearest_neighbours_Å": {"Ga–P": 2.28, "Ga–Sb": 2.68, "Sr–P": 2.92}, "neighbours": {"Sr1": "2 P at 2.97 Å (95° apart), 4 Sb (2 at 3.49, 1 at 3.57 and 1 at 3.95 Å) and 3 Ga (1 at 3.67 and 2 at 3.71 Å)", "Sr2": "3 P (1 at 2.92 and 2 at 3.07 Å), 3 Ga (1 at 3.25 and 2 at 3.38 Å) and 2 Sb at 3.72 Å [1 more Sb at 3.97 Å]", "Ga": "1 P at 2.28 Å and 2 Sb at 2.68 Å", "Sb": "2 Ga at 2.68 Å (109° apart) and 7 Sr at 3.49 to 3.97 Å", "P": "1 Ga at 2.28 Å and 5 Sr (1 at 2.92, 2 at 2.97 and 2 at 3.07 Å) [PGaSr₅ octahedron, angles 77 to 105°]"}, "lowest_mixture_of_other_formulas": [{"formula": "Sr3Ga2P4", "space_group": "C2/c", "share_of_atoms": 0.45, "formation_energy_eV_per_atom": -1.059, "structure_is_from": "the Materials Project"}, {"formula": "Sr11GaSb9", "space_group": "Iba2", "share_of_atoms": 0.35, "formation_energy_eV_per_atom": -1.215, "structure_is_by_analogy": true}, {"formula": "Sr3GaSb3", "space_group": "P2_1/c", "share_of_atoms": 0.117, "formation_energy_eV_per_atom": -1.065, "structure_is_from": "the Materials Project"}, {"formula": "SrGa4", "space_group": "I4/mmm", "share_of_atoms": 0.083, "formation_energy_eV_per_atom": -0.492, "structure_is_from": "the Materials Project"}], "energy_above_that_mixture_meV_per_atom": 96}, "structure": {"cell": {"a": 7.364, "b": 4.377, "c": 9.718, "beta": 107.31}, "sites": [["Sr", "2e", 0.2117, 0.25, 0.3958], ["Sr", "2e", 0.2341, 0.25, 0.9805], ["Ga", "2e", 0.5088, 0.25, 0.7732], ["Sb", "2e", 0.7054, 0.25, 0.3124], ["P", "2e", 0.8302, 0.25, 0.8176]], "relaxed_in": "r²SCAN+rVV10", "before_relaxation": {"source": "a calculated one from the Alexandria database", "space_group": "P2_1/m", "cell": {"a": 7.435, "b": 4.474, "c": 9.718, "beta": 107.37}, "sites": [["Sr", "2e", 0.2111, 0.25, 0.3944], ["Sr", "2e", 0.234, 0.25, 0.9814], ["Ga", "2e", 0.5086, 0.25, 0.7694], ["Sb", "2e", 0.7039, 0.25, 0.3092], ["P", "2e", 0.8311, 0.25, 0.8179]]}}, "notes_on_the_results": {"notes": ["Through its 2 P, Sr1 shares an edge with 1 Sr, and corners with 6 Sr (Sr–P–Sr 95 to 166°). Through its 3 P, Sr2 shares edges with 3 Sr, and corners with 6 Sr (Sr–P–Sr 91 to 166°). That count leaves out Ga and Sb.", "The formation energy is relative to fcc Sr (ferromagnetic in r²SCAN+rVV10, unlike the real metal; the moments lower that metal by about 8 meV per Sr atom), α-Ga, rhombohedral Sb and black P (measured enthalpies usually start from red P or else from white P, which lies higher).", "No moments survive from a start with parallel spins."]}, "run_times": {"relaxation_and_ground_state": ["The learned potential PET-MAD, first guess at the structure, which DFT may not use (10 atoms): 11 s on 4 vCPUs (AMD EPYC).", "r²SCAN+rVV10 single point, 2 runs (10 atoms): 13 s (96 k-points, light settings) and 22 s (36 k-points, spin-polarised) on 4 vCPUs (AMD EPYC).", "r²SCAN+rVV10 single point, 2 runs (10 atoms): 10 s (96 k-points, spin-polarised, light settings) and 13 s (288 k-points) on 16 vCPUs (AMD EPYC).", "r²SCAN+rVV10 relaxation (10 atoms, 120 k-points, 7 steps): 17 s on 16 vCPUs (AMD EPYC).", "r²SCAN+rVV10 single point with band energies (10 atoms, 144 k-points, bands at 234 k-points): 19 s on 16 vCPUs (AMD EPYC).", "r²SCAN+rVV10 single point with density of states (10 atoms, 72 k-points, 576-point k-mesh for the density of states): 8 s on 16 vCPUs (AMD EPYC).", "r²SCAN+rVV10+SOC single point with density of states (10 atoms, 72 k-points, 576-point k-mesh for the density of states): 52 s on 16 vCPUs (AMD EPYC).", "Together these used 35 vCPU-minutes."]}}